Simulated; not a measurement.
{"material": "amorphous SiO₂/largely crystalline HfO₂ with an oxide layer of Sn, at 10.9×10¹⁴ cations/cm²", "family": "thinner and thicker dipole layers between amorphous silica and largely crystalline hafnia", "design": {"dopant": "Sn", "codopant": null, "share": 50, "cations": 12}, "added_cations_1e14_per_cm2": {"Sn": 10.88}, "method": "Learned potentials made this structure. NEP89 quenched the two films, and PET-MAD relaxed them, and then, with every mass set to 25 u, melted the middle of the stack at 5000 K, held it at 3200 K for 4.5 ps, cooled it to 1400 K in 9 ps and then to 100 K, and relaxed it. r²SCAN at 500 eV (PAW, Γ point, dipole correction) then relaxed it for up to 12 steps, towards 0.12 eV/Å. Atoms tagged 0 stayed where the potentials put them, and those tagged 2 moved as one body. The undoped stacks' and crystalline oxides' values were calculated beforehand in the DFT code, with the same PAW files. A threshold shift is the vacuum step of a blank, which is the same stack with a layer of HfO₂, less this stack's. The blank's layer has as many cations as this one. What HSE06 adds to the blank is taken from a blank with eight. No cell was tested for whether bonds still join the silica to the hafnia.", "check_against_measurements": "At this dose the method failed its check. With La, Al and Y, mean shifts from the blank were 0.37 V off, where predicting no shift gives 0.29, though the three came out in the measured order. From the stack with no layer, which wasn't the check's zero, they were 0.20 V off. The measured values were interpolated or scaled from other doses, and the other elements and quantities are unchecked at this one. No measured shift was compared for Sn.", "limits": "There is no silicon channel, gate metal or fixed charge, and the layer was put at the interface by hand. The potentials have no explicit long-range electrostatics. PET-MAD's energies favour large dipoles more than r²SCAN's do, so it probably exaggerates differences between layers. The slab's free faces can set its gap. The melt's height is fixed by an assumed volume for each oxide, which the added thickness mostly repeats.", "note": "This is one small glass. Its step scatters from glass to glass by 0.6 to 1.2 V, depending on the layer, so only the mean of many is a prediction. A state's shares are as the DFT code divides it among the atoms, and another division would give other shares.", "zero_of_the_shifts": "The blank only adds HfO₂ to HfO₂, which should shift nothing, yet its vacuum step lies 0.41 ± 0.05 V from that of the stack with no layer, for an unknown cause. So the zero of these shifts is unsure by about that much, and those from the blank were mostly more negative than the measured ones.", "threshold_shift_of_all_cells_V": {"mean": 0.073, "standard_error": 0.07, "cells": 122, "mean_from_the_stack_with_no_layer": 0.473}, "r2SCAN": {"vacuum_step_hafnia_less_silica_eV": -3.028, "slab_gap_eV": 2.702, "highest_filled_state_shares": {"O": 0.96, "Si": 0.04, "Hf": 0.0, "Sn": 0.0}, "lowest_empty_state_shares": {"O": 0.6, "Si": 0.02, "Hf": 0.06, "Sn": 0.32}, "threshold_shift_V": 1.314, "largest_force_left_eV_per_angstrom": 0.159, "dopants": {"Sn": {"effective_coordination_number": 4.95, "oxygen_bond_angstrom": 2.012, "share_of_its_oxygens_on_Si": 0.44, "share_of_its_oxygens_on_Hf": 0.52}}, "Si_O_Si_bridges": 37, "oxygens_on_one_Si": 22, "O_O_bonds": 0}, "structure_from_the_learned_potentials": {"cell_angstrom": [10.5, 10.5, 31.0], "elements": "O Si Si O O Si Si O O Si O O O O O O Si Si O O O O O Si O O O O O Si O O Si Si Si O O O O O Si O Si O O Si O Si O O O O O O Si Si Si O Si O Si O O O O O Si Si Si O O O O O O O Hf O O Hf Hf O Hf O Hf O O Hf O O O Hf O O Hf O Hf O O Hf O O O O Hf O O O Hf Hf O O O Hf O Hf O Hf O O O Hf O Hf O Hf O O O Hf O O Hf O O Hf O Hf O O O Hf O O O O O Sn Sn O Sn O O Sn O Sn O O Sn O O O O O O Sn Sn O O O O Sn O O Sn O O Sn O Sn", "tags": "011101101001001000001100111100000101100011010011010001100011010011011000122121121211212112122221111211222212211222212111211221121211122122112122111111111111111111111111111111111111", "positions_angstrom": [[3.617, 1.126, 7.516], [7.306, 1.99, 16.767], [8.626, 1.852, 11.927], [8.564, 0.888, 10.634], [2.63, 7.328, 5.689], [7.124, 7.556, 14.419], [3.756, 1.445, 13.868], [6.095, 4.151, 5.926], [9.691, 1.602, 13.209], [1.507, 3.139, 6.312], [9.418, 0.23, 6.143], [1.893, 8.114, 10.191], [2.141, 4.634, 6.073], [0.182, 6.115, 6.135], [4.483, 1.792, 12.44], [10.441, 2.784, 5.979], [6.279, 2.517, 6.116], [1.749, 6.162, 6.465], [7.219, 9.412, 6.994], [8.988, 1.961, 8.066], [2.109, 1.559, 13.528], [9.171, 3.286, 11.405], [2.459, 2.173, 5.415], [8.832, 9.543, 7.095], [5.638, 4.106, 12.524], [4.192, 8.977, 10.767], [9.374, 7.804, 11.085], [2.819, 7.943, 12.825], [9.32, 8.074, 6.699], [2.61, 7.685, 8.785], [4.846, 8.746, 6.456], [6.202, 2.205, 7.715], [6.778, 5.261, 6.916], [9.406, 8.248, 12.646], [9.443, 6.507, 7.071], [0.456, 1.15, 9.781], [7.122, 1.916, 12.503], [1.699, 2.822, 7.907], [9.465, 6.393, 8.702], [7.808, 2.2, 5.664], [10.5, 4.125, 11.888], [5.501, 6.841, 11.284], [3.26, 8.761, 6.232], [0.034, 5.483, 11.016], [5.09, 1.649, 5.4], [9.194, 1.832, 6.441], [3.182, 1.58, 9.975], [2.714, 8.792, 11.439], [9.324, 9.931, 8.594], [7.952, 5.633, 10.689], [3.969, 6.852, 9.098], [2.619, 8.9, 7.71], [6.53, 4.688, 8.416], [5.548, 7.791, 14.208], [5.78, 2.629, 11.904], [3.077, 2.262, 8.543], [6.088, 8.315, 7.362], [6.265, 6.781, 6.872], [9.347, 6.351, 10.325], [10.346, 4.325, 13.505], [3.602, 1.123, 5.885], [7.514, 9.261, 18.235], [8.343, 5.433, 6.572], [1.749, 6.509, 8.073], [2.038, 10.18, 11.901], [7.674, 7.937, 15.887], [5.746, 3.326, 8.793], [9.471, 0.902, 9.267], [4.984, 7.717, 10.082], [5.972, 8.356, 8.995], [3.092, 10.142, 5.382], [4.138, 3.494, 8.643], [0.742, 2.85, 18.282], [0.221, 7.841, 23.594], [0.27, 9.592, 25.549], [9.396, 6.124, 21.514], [1.636, 9.59, 24.074], [1.362, 9.799, 21.856], [10.084, 4.24, 16.316], [6.884, 2.584, 24.093], [2.684, 6.009, 20.273], [5.473, 0.838, 23.604], [2.381, 2.643, 19.624], [1.479, 0.622, 19.354], [9.476, 4.335, 25.185], [1.641, 9.264, 15.006], [8.328, 9.588, 25.614], [5.351, 4.433, 21.494], [6.269, 2.556, 21.849], [7.996, 4.334, 23.806], [9.39, 0.76, 19.83], [6.884, 6.085, 24.092], [3.071, 9.588, 25.609], [8.33, 6.088, 25.614], [1.635, 2.59, 24.072], [6.64, 6.035, 21.97], [0.077, 4.897, 18.019], [0.045, 6.919, 16.69], [9.443, 8.112, 19.751], [6.888, 9.586, 24.088], [6.64, 9.573, 21.943], [9.35, 9.581, 21.829], [5.514, 2.584, 25.565], [5.469, 4.333, 23.606], [1.634, 6.09, 24.074], [2.75, 7.841, 23.79], [8.725, 6.147, 18.23], [7.999, 7.836, 23.801], [9.474, 7.837, 25.184], [10.434, 4.297, 21.487], [3.753, 4.084, 20.336], [5.47, 7.829, 23.606], [8.329, 2.584, 25.618], [9.476, 0.837, 25.183], [5.515, 6.082, 25.565], [7.979, 9.541, 20.295], [0.219, 4.339, 23.593], [0.15, 7.924, 21.407], [3.456, 2.402, 18.021], [4.612, 5.161, 16.676], [0.272, 2.59, 25.55], [10.394, 0.995, 17.92], [3.561, 1.288, 20.789], [4.218, 4.338, 25.187], [5.514, 9.586, 25.555], [7.989, 6.038, 20.104], [4.55, 9.809, 19.201], [2.753, 0.838, 23.788], [6.859, 7.747, 20.149], [4.218, 7.837, 25.187], [1.357, 6.119, 21.95], [4.125, 9.374, 21.703], [7.907, 2.561, 20.021], [2.749, 4.342, 23.79], [0.27, 6.088, 25.551], [5.326, 7.742, 21.457], [0.224, 0.844, 23.592], [4.219, 0.837, 25.185], [8.486, 1.898, 17.916], [9.112, 2.58, 21.659], [8.001, 0.836, 23.798], [3.664, 6.651, 17.333], [3.072, 2.589, 25.601], [3.072, 6.091, 25.606], [9.28, 4.201, 19.688], [4.122, 2.581, 14.947], [2.775, 6.925, 15.401], [6.721, 5.661, 12.173], [4.576, 3.233, 16.707], [10.138, 9.647, 12.863], [5.326, 0.672, 21.474], [6.016, 2.78, 10.303], [4.108, 6.168, 21.766], [0.648, 0.254, 14.108], [6.388, 3.146, 17.433], [9.703, 3.026, 14.841], [1.837, 7.974, 20.158], [2.027, 5.816, 18.124], [2.776, 9.844, 20.257], [6.777, 4.348, 20.036], [1.261, 4.504, 20.014], [6.27, 0.731, 16.598], [10.078, 9.673, 17.294], [4.25, 6.928, 19.267], [1.375, 3.366, 11.55], [0.9, 7.381, 15.002], [3.775, 8.554, 14.506], [4.41, 8.513, 16.61], [1.228, 2.512, 21.743], [7.908, 2.378, 15.334], [0.154, 1.398, 15.725], [5.675, 9.666, 17.607], [7.39, 5.99, 13.982], [7.892, 8.388, 13.225], [10.447, 0.856, 21.57], [6.788, 0.812, 20.015], [4.145, 10.481, 14.381], [1.747, 1.496, 11.227], [10.192, 7.116, 13.537], [8.986, 8.018, 17.428]]}, "structure_after_r2SCAN": {"cell_angstrom": [10.5, 10.5, 31.0], "elements": "O Si Si O O Si Si O O Si O O O O O O Si Si O O O O O Si O O O O O Si O O Si Si Si O O O O O Si O Si O O Si O Si O O O O O O Si Si Si O Si O Si O O O O O Si Si Si O O O O O O O Hf O O Hf Hf O Hf O Hf O O Hf O O O Hf O O Hf O Hf O O Hf O O O O Hf O O O Hf Hf O O O Hf O Hf O Hf O O O Hf O Hf O Hf O O O Hf O O Hf O O Hf O Hf O O O Hf O O O O O Sn Sn O Sn O O Sn O Sn O O Sn O O O O O O Sn Sn O O O O Sn O O Sn O O Sn O Sn", "tags": "011101101001001000001100111100000101100011010011010001100011010011011000122121121211212112122221111211222212211222212111211221121211122122112122111111111111111111111111111111111111", "positions_angstrom": [[3.617, 1.126, 7.516], [7.223, 1.962, 16.39], [8.667, 1.95, 11.742], [8.473, 0.9, 10.552], [2.63, 7.328, 5.689], [6.989, 7.509, 14.326], [3.766, 1.538, 13.811], [6.095, 4.151, 5.926], [9.827, 1.641, 12.926], [1.507, 3.139, 6.312], [9.418, 0.23, 6.143], [1.836, 8.117, 10.164], [2.141, 4.634, 6.073], [0.182, 6.115, 6.135], [4.605, 1.763, 12.438], [10.441, 2.784, 5.979], [6.279, 2.517, 6.116], [1.749, 6.162, 6.465], [7.219, 9.412, 6.994], [8.988, 1.961, 8.066], [2.143, 1.643, 13.394], [9.263, 3.333, 11.15], [2.459, 2.173, 5.415], [8.832, 9.543, 7.095], [5.533, 4.176, 12.37], [4.088, 9.052, 10.72], [9.46, 7.919, 11.03], [2.759, 8.01, 12.785], [9.32, 8.074, 6.699], [2.61, 7.685, 8.785], [4.846, 8.746, 6.456], [6.202, 2.205, 7.715], [6.778, 5.261, 6.916], [9.296, 8.204, 12.61], [9.443, 6.507, 7.071], [0.405, 1.159, 9.81], [7.237, 2.137, 12.457], [1.699, 2.822, 7.907], [9.465, 6.393, 8.702], [7.808, 2.2, 5.664], [10.542, 4.197, 11.72], [5.437, 6.973, 11.329], [3.26, 8.761, 6.232], [0.093, 5.598, 10.947], [5.09, 1.649, 5.4], [9.194, 1.832, 6.441], [3.169, 1.543, 9.971], [2.613, 8.832, 11.395], [9.324, 9.931, 8.594], [7.998, 5.742, 10.768], [3.969, 6.852, 9.098], [2.619, 8.9, 7.71], [6.53, 4.688, 8.416], [5.468, 7.989, 14.246], [5.819, 2.685, 11.859], [3.077, 2.262, 8.543], [6.088, 8.315, 7.362], [6.265, 6.781, 6.872], [9.376, 6.448, 10.305], [10.298, 4.358, 13.332], [3.602, 1.123, 5.885], [7.278, 9.301, 17.952], [8.343, 5.433, 6.572], [1.749, 6.509, 8.073], [1.78, 10.178, 11.894], [7.752, 7.968, 15.64], [5.746, 3.326, 8.793], [9.443, 0.9, 9.235], [4.938, 7.785, 10.072], [5.972, 8.356, 8.995], [3.092, 10.142, 5.382], [4.138, 3.494, 8.643], [0.59, 2.828, 17.99], [-0.198, 7.791, 23.29], [-0.15, 9.543, 25.244], [9.054, 6.094, 21.11], [1.216, 9.541, 23.77], [0.969, 9.793, 21.518], [9.965, 4.252, 16.069], [6.465, 2.534, 23.788], [2.373, 5.964, 20.101], [5.054, 0.789, 23.3], [2.142, 2.611, 19.33], [1.368, 0.547, 18.892], [9.057, 4.285, 24.88], [1.595, 9.292, 14.924], [7.909, 9.538, 25.31], [5.035, 4.346, 21.215], [5.786, 2.491, 21.651], [7.576, 4.284, 23.501], [9.199, 0.722, 19.471], [6.465, 6.035, 23.788], [2.652, 9.539, 25.304], [7.911, 6.038, 25.31], [1.216, 2.54, 23.767], [6.286, 5.972, 21.632], [-0.108, 4.932, 17.762], [-0.018, 6.916, 16.647], [9.243, 8.252, 19.396], [6.468, 9.536, 23.784], [6.258, 9.551, 21.604], [8.969, 9.546, 21.56], [5.095, 2.534, 25.26], [5.05, 4.284, 23.302], [1.215, 6.041, 23.77], [2.331, 7.791, 23.486], [8.498, 6.168, 17.981], [7.58, 7.786, 23.496], [9.055, 7.787, 24.88], [10.067, 4.238, 21.164], [3.44, 4.071, 20.06], [5.051, 7.78, 23.301], [7.91, 2.534, 25.313], [9.057, 0.788, 24.879], [5.096, 6.033, 25.26], [7.658, 9.536, 19.998], [-0.2, 4.29, 23.288], [-0.194, 7.907, 21.087], [3.412, 2.404, 17.84], [4.675, 5.27, 16.76], [-0.148, 2.54, 25.245], [10.32, 0.93, 17.558], [3.191, 1.252, 20.579], [3.798, 4.288, 24.882], [5.094, 9.537, 25.251], [7.613, 5.918, 19.765], [4.387, 9.923, 19.063], [2.334, 0.789, 23.484], [6.636, 7.706, 19.864], [3.798, 7.787, 24.882], [0.974, 6.085, 21.664], [3.753, 9.292, 21.439], [7.707, 2.513, 19.426], [2.329, 4.293, 23.486], [-0.149, 6.038, 25.246], [4.969, 7.68, 21.081], [-0.196, 0.794, 23.288], [3.8, 0.787, 24.88], [8.402, 1.781, 17.512], [8.731, 2.545, 21.248], [7.582, 0.787, 23.493], [3.523, 6.702, 17.239], [2.653, 2.54, 25.296], [2.653, 6.041, 25.301], [9.009, 4.157, 19.295], [4.108, 2.741, 14.841], [2.673, 6.934, 15.33], [6.65, 5.733, 12.131], [4.534, 3.35, 16.615], [9.77, 9.61, 13.178], [4.992, 0.638, 21.138], [6.049, 2.742, 10.266], [3.768, 6.099, 21.566], [0.694, 0.235, 13.85], [6.38, 3.063, 17.266], [9.697, 3.008, 14.596], [1.524, 7.928, 19.894], [1.942, 5.738, 17.944], [2.463, 9.8, 20.004], [6.472, 4.213, 19.744], [0.953, 4.471, 19.763], [6.155, 0.743, 16.218], [9.948, 9.638, 16.914], [4.013, 7.045, 19.221], [1.449, 3.481, 11.428], [0.796, 7.433, 14.947], [3.659, 8.641, 14.466], [4.191, 8.607, 16.566], [0.846, 2.463, 21.455], [7.845, 2.462, 15.024], [0.144, 1.398, 15.465], [5.456, 9.859, 17.406], [7.05, 5.901, 14.045], [7.714, 8.073, 12.953], [10.034, 0.843, 21.294], [6.548, 0.851, 19.721], [4.009, 10.586, 14.444], [1.71, 1.585, 11.183], [10.138, 7.077, 13.469], [8.852, 8.047, 17.271]]}, "run_times": ["melt and quench of 2 cells with the learned potential PET-MAD, 64 runs (180 atoms): 2,368 to 6,278 s each on 4 vCPUs (AMD EPYC, Intel Xeon).", "r²SCAN relaxation, 126 runs (180 atoms): 95 to 953 s each on 16 vCPUs (AMD EPYC, Intel Xeon).", "HSE06 single point, 4 runs (180 atoms): 495 to 912 s each on 16 vCPUs (AMD EPYC, Intel Xeon)."]}